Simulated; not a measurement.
{"formula": "Zr5Ru", "space_group": "P4/mmm", "property": "electric field gradients and quadrupole couplings", "method": {"name": "r²SCAN", "program": "dft", "known_error": "In our tests on 74 crystals, 83 quadrupole couplings of various elements lay typically 10% from the measured ones, and within 25% four times in five, though small ones can be far off."}, "caution": "Some of these results are doubtful; see the notes after them.", "values": {"sites": null}, "structure": {"cell": {"a": 3.266, "c": 11.952}, "sites": [["Zr", "1a", 0, 0, 0], ["Zr", "2g", 0, 0, 0.3646], ["Zr", "2h", 0.5, 0.5, 0.1856], ["Ru", "1d", 0.5, 0.5, 0.5]], "relaxed_in": "r²SCAN", "starting_structure": "a calculated one from the Alexandria database"}, "ground_state": {"method": "r²SCAN", "program": "dft", "energy_above_hull_meV_per_atom": 45, "magnetic_order": "none"}, "notes_on_the_results": {"notes": ["The gradients are for atoms at rest. Vzz is the tensor's principal value of largest size, in 10²¹ V/m², and η its asymmetry. C_Q is the size of eQVzz/h, for ¹⁰¹Ru, which has spin 5/2 and Q = +460 mb (Stone, IAEA, INDC(NDS)-0833, 2021). A site's number counts its element's sites in the structure's order. None is given as a value, since a gradient at Ru didn't settle.", "The gradient at Ru didn't settle, since its Vzz of about −0.15 changes by 0.13 on a coarser mesh of k-points.", "Vzz at other sites: Zr1 +1.77, Zr2 +0.83, Zr3 +2.07.", "At another element's site that isn't called unsure, a coarser mesh of k-points may change the gradient by up to a quarter, or by 0.04 × 10²¹ V/m² where it is small."]}, "run_times": {"this_property": ["r²SCAN single point with electric field gradients (6 atoms, 3,240 k-points): 18 s on 16 vCPUs (Intel Xeon).", "r²SCAN single point with electric field gradients (6 atoms, 1,452 k-points): 13 s on 4 vCPUs (AMD EPYC).", "Together these used 5.7 vCPU-minutes."]}}